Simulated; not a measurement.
{"formula": "K3NaP2O6F2", "space_group": "P-3m1", "property": "surface energy and band edges", "of": {"face": "(0 0 0 1)", "termination": "half a plane of K, with F at 0.17 Å beneath it as cut"}, "method": {"name": "r²SCAN on a slab, with HSE06 for the band edges that are marked so", "program": "dft", "known_error": "In our tests on ten faces, ionisation energies were on average 0.4 eV off in HSE06 and 0.8 in r²SCAN, and up to 1.1 and 1.7 too low (MgO), and seven faces' affinities 0.3 and 0.4 eV off on average, and up to 0.9 and 1.2; the surface energy is untested."}, "notes": ["The cut leaves half of one plane on each side, and a face that ends in a whole plane can have very different values.", "The cut breaks 17.6 K–F (2.61 to 3.31 Å) and 10.5 K–O (2.84 Å) bonds per nm², for the two new faces together.", "The slab is bare and stoichiometric. A learned potential (PET-OMat) chose its cut and starting positions, from which r²SCAN relaxed it, with its middle held. A reconstruction may have been missed.", "The remaining notes are on the crystal's structure and ground state.", "The gap in r²SCAN is typically 20 to 30% too narrow, by our tests."], "values": {"surface_energy_J_per_m2": 0.35, "ionisation_energy_eV": 5.12, "electron_affinity_eV": -0.32, "ionisation_energy_hse06_eV": 5.97, "electron_affinity_hse06_eV": -0.54, "tensile_surface_stress_averaged_over_directions_N_per_m": -0.2, "outer_atoms_move_out_from_slab_middle_A": {"K": -0.3}}, "structure": {"cell": {"a": 5.73, "c": 7.349}, "sites": [["K", "1a", 0, 0, 0], ["K", "2d", "1/3", "2/3", 0.3317], ["Na", "1b", 0, 0, 0.5], ["P", "2d", "1/3", "2/3", 0.7554], ["O", "6i", 0.1857, 0.8143, 0.7063], ["F", "2d", "1/3", "2/3", 0.9772]], "relaxed_in": "r²SCAN", "starting_structure": "a measured one from the Crystallography Open Database", "slab": {"atoms": 84, "thickness_A": 22.0, "surface_cell": {"a": 5.73, "b": 9.93, "gamma": 90.0}}}, "ground_state": {"method": "r²SCAN", "program": "dft", "energy_above_hull_meV_per_atom": 0, "magnetic_order": "none"}, "notes_on_the_results": {"notes": ["The slab's lowest empty level lies 0.8 eV below the crystal's conduction band. It isn't counted as a state of the face, since it is bound by under 0.7 eV, if at all, and so probably spreads into the vacuum."]}, "run_times": {"this_property": ["The learned potential PET-OMat, first guess at the structure, which DFT may not use (14 atoms): 13 s on 4 vCPUs (AMD EPYC).", "The learned potential PET-OMat, screening and relaxations of candidate slabs, 3 runs (at most 128 atoms): from 2.5 min (1 face) to 7.8 min (12 faces) on 16 vCPUs (AMD EPYC), summing to 14 min.", "r²SCAN relaxation in a fixed cell, 6 runs (cell with vacuum): from 1.7 min (56 atoms, 6 k-points, 8 steps) to 22 min (140 atoms, 6 k-points, 7 steps) on 16 vCPUs (AMD EPYC), summing to 55 min.", "r²SCAN single point, 9 runs: from 8 s (28 atoms, 48 k-points) to 4.8 min (140 atoms, 6 k-points, cell with vacuum) on 16 vCPUs, summing to 11 min.", "r²SCAN single point, 2 runs (28 atoms): 20 s (30 k-points) and 20 s (36 k-points) on 4 vCPUs (AMD EPYC).", "r²SCAN single point with band energies, 2 runs (cell with vacuum): 90 s (84 atoms, 12 k-points, bands at 18 k-points) and 33 min (140 atoms, 6 k-points, bands at 17 k-points) on 16 vCPUs (AMD EPYC).", "r²SCAN single point with band energies (14 atoms, 36 k-points, bands at 1 k-point): 5 s on 4 vCPUs (AMD EPYC).", "HSE06 single point with band energies (14 atoms, 36 k-points, bands at 1 k-point): 25 s on 16 vCPUs (AMD EPYC).", "HSE06 single point, 2 runs (cell with vacuum): 15 min (56 atoms, 6 k-points) and 46 min (84 atoms, 4 k-points) on 16 vCPUs (AMD EPYC).", "Together these used 47 vCPU-hours.", "These runs were for 4 cuts of its faces together."]}}